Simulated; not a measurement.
{"formula": "BaSi4O9", "space_group": "P-6c2", "property": "core-level shift in X-ray photoemission", "of": {"line": "O 1s", "reference": "IrO₂, in space group 136"}, "method": {"name": "r²SCAN without spin–orbit coupling, with a core electron taken out of one atom in a supercell of 84 atoms, and the valence electrons relaxed (ΔSCF). Our own script subtracts the reference crystal's result", "program": "VASP 6.6.1, with our DFT code and pydefect 0.10.1 for a charged supercell's images", "known_error": "In our tests on 16 lines of oxides with a gap, 11 shifts were 0.4 to 1.5 eV above the measured ones, by 1.1 on average, and the others, which were Ti's and those of the narrow-gap Bi₂O₂Se, were up to 0.8 below them."}, "notes": ["The hole leaves the supercell charged. The screening part includes a correction of +0.74 eV for its periodic images, with the electrons' permittivity of 2.7 to 2.8 that our DFT code gives in r²SCAN.", "Counted from the valence band's top, as the known error's measurements of such crystals are too, a shift tells as much of that top as of the atom's charge. Counted from the Fermi level, as most spectra are, the line would lie higher by up to that top's real distance from the conduction band. The top is r²SCAN's, whose error differs between kinds of state, so a small shift between two crystals with unlike tops may be the functional's.", "The sites of O are numbered as the structure lists them, and a value without a site is the mean over its atoms.", "A positive shift is a higher binding energy than the reference's. The initial-state part is from the level's depth in the ground state, and the screening part is positive where the hole is screened less well than in the reference. Satellites, vibrations and surfaces are left out.", "The level's depth is from the crystal's own cell, and the screening part from two runs of the supercell with the same settings, with the hole and without. There the hole's atom is a species of its own, and the others may have softer PAW files.", "The reference was calculated at its measured structure.", "The remaining notes are on the crystal's structure and ground state.", "The gap in r²SCAN is typically 20 to 30% too narrow, by our tests."], "structure": {"cell": {"a": 6.511, "c": 9.376}, "sites": [["Ba", "2a", 0, 0, 0], ["Si", "2c", "1/3", "2/3", 0], ["Si", "6k", 0.4544, 0.0328, 0.25], ["O", "6k", 0.4024, 0.2567, 0.25], ["O", "12l", 0.1102, 0.4395, 0.107]], "relaxed_in": "r²SCAN", "starting_structure": "a calculated one from the Materials Project"}, "values": {"binding_energy_from_the_valence_band_top_eV": 529.66, "binding_energy_shift_eV": -0.34, "initial_state_part_eV": -3.3, "screening_part_eV": 2.96, "binding_energy_from_the_valence_band_top_by_site_eV": {"O1": 530.4, "O2": 529.29}, "binding_energy_shift_by_site_eV": {"O1": 0.4, "O2": -0.71}, "initial_state_part_by_site_eV": {"O1": -2.63, "O2": -3.64}, "screening_part_by_site_eV": {"O1": 3.03, "O2": 2.93}, "counted_from": "the valence band's top", "reference_counted_from": "the Fermi level"}, "ground_state": {"method": "r²SCAN", "program": "our DFT code", "energy_above_hull_meV_per_atom": 9, "magnetic_order": "none"}, "run_times": {"this_property": ["Our DFT code, r²SCAN DFPT permittivity and Born charges with their ground state (28 atoms, 48 k-points, 48-point k-mesh for the density and further k-points of its own for the field's response): 20 s on 16 vCPUs (AMD EPYC).", "pydefect, image-charge correction: 2 s on 4 vCPUs (AMD EPYC).", "Its runs, timed or not, include those on its reference."]}}